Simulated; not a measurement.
{"property": "formation energy and charge levels of a defect in a 2D semiconductor or insulator", "host": "monolayer SnSe₂ (1T)", "formula": "SnSe2", "defect": "Cd on a site of Sn", "symbol": "Cd_Sn", "series": ["Atoms on a site of Sn, in monolayer SnSe₂, with what is put in changing", "Monolayers with Cd on the site of a cation, with the host changing"], "method": "Plane-wave PAW DFT in our DFT code, on a free-standing monolayer that repeats only in its plane, with no symmetry and no vibrations. r²SCAN+rVV10 made 90 rough relaxations in a cell of 36 sites at one k-point, from different sites, remade bonds, random moves and net spins, and from the lowest neutral shapes among 120 relaxations in the learned potential PET-MAD and in another. r²SCAN+rVV10 relaxed the lowest few at each charge in the main cell of 108 sites at Γ, and HSE06, which has no dispersion here, relaxed the lowest few of those, and each charge's shape at the next. r²SCAN+rVV10 also tried HSE06's lowest. rev-vdW-DF2 relaxed only r²SCAN+rVV10's lowest, or failing that HSE06's. Each of these three functionals has its own lattice, which is held. Forces were brought under 0.025 eV/Å. The charges from −2 to +2 were tried. The screened hybrid is a single point on HSE06's structure. It is r²SCAN with a share of exact exchange that follows the sheet's calculated screening, from 10% at short range to 100% at long range. Spin–orbit coupling is only in the values that name it, which are single points with any moment along the normal. Each listed charge's lowest state in the main cell was tested by our DFT code's search for lower electronic states. A charged cell is corrected to a lone defect by our own form of the dielectric-slab correction (after Komsa and others, Phys. Rev. X 4, 031044), with r²SCAN+rVV10's static polarisabilities and the far atoms' potentials.", "lab_check_and_known_error": "This kind missed its lab check for levels, sites and ionisation energies, and passed it for the type of doping. The levels were measured by tunnelling in Mo and W dichalcogenides on substrates, while these sheets are free, and are themselves uncertain by 0.1 to 0.35 eV. With spin–orbit shifts added, HSE06's one-electron levels missed 21 measured depths by 0.30 eV on average (14% of the gap, against a mark of 10%), mostly by being shallower, and ordered 87% of clearly different pairs rightly. Its charge transition levels missed 12 by 0.29 eV (15%), the screened hybrid's by 0.27 (14%), and both ordered only 55% rightly. HSE06 had the measured type of doping in 24 of 26 cases, and the site, shape or spin in 10 of 14, some of them measured on thicker crystals, and two hosts' ionisation energies missed by 3% on average. Before doubtful measurements were set aside those were 25 of 29, 10 of 15 and, for three hosts, 6%. No formation energy was checked against a measurement. In r²SCAN+rVV10, and mostly in Mo and W dichalcogenides, a cell about twice as large moved formation energies and levels by 0.02 eV on average (under 1% of the mean energy or gap), though a shallow carrier's can move by 0.2. In that functional VASP repeated 49 formation energies to 0.02 eV on average (0.7% of their mean size), and 99 levels to under 0.01 eV (0.3% of the gap). In 59 cases from across this kind, a search with three times the starts found an HSE06 state that was over 0.1 eV lower (4% of a typical gap) at 10 of 195 charges, by up to 0.85 eV, though at none in a Mo or W dichalcogenide.", "definitions": "A defect counts as named while its guests stay near their sites and no other atom leaves its own by most of a bond. Other defects of the same atoms, such as swaps, weren't searched in full. Charge transition levels are thermodynamic, between the lowest shapes and spins found at each charge, and include the weakly screened energy of charging a sheet in vacuum. Of the band gaps, only the screened hybrid's and G₀W₀'s have that energy too, so a level just beyond another method's edge (a negative depth) can be inside a free sheet's gap. The screened hybrid's depths can be a few tenths of an eV too large, as its gap is mostly wider than G₀W₀'s and lacks spin–orbit coupling. A substrate or a dielectric would narrow the gap, and make donors and acceptors shallower. A carrier spreads over the cell if its mean weight on the outer half of the atoms is over 60% of that on all. A charge that is only such a carrier isn't counted, and a method that doesn't hold a charge has no value for its levels. A defect that is positive at mid-gap acts as a donor, and one that is negative as an acceptor, while a neutral one may still be a deep trap. There two charges are given where a level lies within 0.1 eV, and a neutral defect's spread carrier counts as given up. The screening length is 2π times the in-plane polarisability. One-electron levels are Kohn–Sham eigenvalues above that method's valence band, aligned by the far atoms with no charge correction. They're among the ten bands on either side of the last filled one, less those that spread over the cell. Without spin or spin–orbit coupling each holds two electrons. HSE06's solid reservoirs have r²SCAN+rVV10's cells, which are scaled to its own minimum unless they hold layers, chains or molecules. In a limit that is rich in one of the host's elements, the monolayer sets the other's, and no further compound is considered. A method in which the monolayer is unstable against its elements has no such limits. Heights count from the bent sheet, and nearest atoms are in Å from the defect's middle, with z along the normal. Moments are Hirshfeld's. A small v is a vacancy.", "notes": ["In HSE06 and the screened hybrid the charge +1 is stable over less than 0.15 eV, which is within the method's error.", "In HSE06 the charge -1 is stable over less than 0.15 eV, which is within the method's error.", "In HSE06 the charge -2 is stable over less than 0.15 eV, which is within the method's error."], "host_values": {"lattice_constants_Å": {"HSE06": [3.823], "r²SCAN+rVV10": [3.815], "rev-vdW-DF2": [3.848]}, "bonds_in_HSE06_Å": {"Sn–Se": [2.7]}, "band_gap_eV": {"HSE06": 1.52, "screened hybrid": 2.36, "r²SCAN+rVV10": 1.1, "rev-vdW-DF2": 0.71, "r²SCAN+rVV10 with spin–orbit coupling": 1.08, "G₀W₀ from r²SCAN, on HSE06's structure": 2.19}, "valence_band_from_the_vacuum_eV": {"HSE06": -6.58, "screened hybrid": -7.05, "r²SCAN+rVV10": -6.34, "rev-vdW-DF2": -6.17, "r²SCAN+rVV10 with spin–orbit coupling": -6.29}, "static_screening_length_in_r²SCAN+rVV10_Å": 57.8, "carriers_trapped_by_the_perfect_sheet": {"about": "In the same cells and methods, the sheet with no defect was searched for a pair of holes or of electrons that traps itself, from joined atoms and broken bonds, and in HSE06 for a single carrier, from a few distortions. A positive depth means that they are lower trapped than in the band, and a negative one that the state is metastable. No barrier to trapping was calculated, and none of this was checked against a measurement.", "states": [{"carriers": "two holes", "structure_in_HSE06": "Of the host's atoms, these have drawn together: Se–Se from 3.82 to 2.39 Å. Of the host's atoms, these have drawn apart: Se–Sn from 2.70 to 3.85 Å (×2). The sheet bends by 0.2 Å across the cell.", "transition": "(+2/0)", "above_the_valence_band_eV": {"HSE06": -0.08, "screened hybrid": 0.24, "r²SCAN+rVV10": -0.44}}]}, "formation_energy_eV_per_formula_unit": {"HSE06": -1.22, "r²SCAN+rVV10": -1.11, "rev-vdW-DF2": -0.81}}, "formation_energy_when_neutral_eV": {"from hcp Cd and α-Sn": {"HSE06": 1.18, "r²SCAN+rVV10": 1.42, "rev-vdW-DF2": 1.21}, "on the two limits": "They are lower bounds, since a guest's own compounds with the host's elements may form first, which can raise them by several eV.", "Sn-rich, with Cd from hcp Cd": {"HSE06": 1.18, "r²SCAN+rVV10": 1.42, "rev-vdW-DF2": 1.21}, "Se-rich, with Cd from hcp Cd": {"HSE06": -0.04, "r²SCAN+rVV10": 0.31, "rev-vdW-DF2": 0.4}}, "charge_with_the_Fermi_level_at_mid_gap": {"HSE06": "0", "screened hybrid": "0", "r²SCAN+rVV10": "0", "rev-vdW-DF2": "+1 or 0"}, "charges_stable_within_the_gap": {"HSE06": [2, 1, 0, -1, -2], "screened hybrid": [2, 1, 0, -1, -2]}, "charge_transition_levels": [{"transition": "(+2/+1)", "caution": "Some of these results are doubtful; see the notes after them.", "from_the_vacuum_eV": {"HSE06": -6.0, "screened hybrid": -6.14, "r²SCAN+rVV10": -6.16, "rev-vdW-DF2": -6.32, "r²SCAN+rVV10 with spin–orbit coupling": -6.15}, "above_the_valence_band_eV": {"HSE06": 0.57, "screened hybrid": 0.9, "r²SCAN+rVV10": 0.18, "rev-vdW-DF2": -0.15, "r²SCAN+rVV10 with spin–orbit coupling": 0.15}, "below_the_conduction_band_eV": {"HSE06": 0.95, "screened hybrid": 1.46, "r²SCAN+rVV10": 0.93, "rev-vdW-DF2": 0.86, "r²SCAN+rVV10 with spin–orbit coupling": 0.93}, "notes_on_the_results": {"caution": ["In rev-vdW-DF2 a carrier spreads over the cell, unlike in HSE06."]}}, {"transition": "(+1/0)", "caution": "Some of these results are doubtful; see the notes after them.", "from_the_vacuum_eV": {"HSE06": -6.0, "screened hybrid": -6.08, "r²SCAN+rVV10": -6.02, "rev-vdW-DF2": -5.72, "r²SCAN+rVV10 with spin–orbit coupling": -6.02}, "above_the_valence_band_eV": {"HSE06": 0.58, "screened hybrid": 0.96, "r²SCAN+rVV10": 0.32, "rev-vdW-DF2": 0.45, "r²SCAN+rVV10 with spin–orbit coupling": 0.28}, "below_the_conduction_band_eV": {"HSE06": 0.94, "screened hybrid": 1.4, "r²SCAN+rVV10": 0.79, "rev-vdW-DF2": 0.26, "r²SCAN+rVV10 with spin–orbit coupling": 0.8}, "notes_on_the_results": {"caution": ["In rev-vdW-DF2 a carrier spreads over the cell, unlike in HSE06."]}}, {"transition": "(0/-1)", "from_the_vacuum_eV": {"HSE06": -5.24, "screened hybrid": -5.48, "r²SCAN+rVV10": -5.6, "rev-vdW-DF2": -5.48, "r²SCAN+rVV10 with spin–orbit coupling": -5.6}, "above_the_valence_band_eV": {"HSE06": 1.34, "screened hybrid": 1.56, "r²SCAN+rVV10": 0.73, "rev-vdW-DF2": 0.7, "r²SCAN+rVV10 with spin–orbit coupling": 0.69}, "below_the_conduction_band_eV": {"HSE06": 0.18, "screened hybrid": 0.8, "r²SCAN+rVV10": 0.37, "rev-vdW-DF2": 0.01, "r²SCAN+rVV10 with spin–orbit coupling": 0.38}}, {"transition": "(-1/-2)", "from_the_vacuum_eV": {"HSE06": -5.18, "screened hybrid": -5.21, "r²SCAN+rVV10": -5.01, "rev-vdW-DF2": -4.94, "r²SCAN+rVV10 with spin–orbit coupling": -5.01}, "above_the_valence_band_eV": {"HSE06": 1.39, "screened hybrid": 1.84, "r²SCAN+rVV10": 1.32, "rev-vdW-DF2": 1.24, "r²SCAN+rVV10 with spin–orbit coupling": 1.29}, "below_the_conduction_band_eV": {"HSE06": 0.13, "screened hybrid": 0.53, "r²SCAN+rVV10": -0.22, "rev-vdW-DF2": -0.52, "r²SCAN+rVV10 with spin–orbit coupling": -0.21}}], "agreement_of_the_methods": "HSE06, r²SCAN+rVV10 and rev-vdW-DF2 agree on the sign of the formation energy from the elements, and span 0.24 eV, or 17% of the largest. HSE06, screened hybrid, r²SCAN+rVV10 and rev-vdW-DF2 agree on its charge at mid-gap, though a level lies close to there. From the vacuum, the 4 functionals' (+2/+1) levels span 0.32 eV, or 21% of HSE06's gap. From the vacuum, the 4 functionals' (+1/0) levels span 0.36 eV, or 24% of HSE06's gap. From the vacuum, the 4 functionals' (0/-1) levels span 0.36 eV, or 24% of HSE06's gap. From the vacuum, the 4 functionals' (-1/-2) levels span 0.27 eV, or 18% of HSE06's gap.", "states": [{"charge": 2, "method": "HSE06", "net_spin_μB": 0, "structure": "One Se lies 1.56 Å along the normal and 0.09 Å sideways from a site of Sn, with 2 Se at 2.36 Å and 1 Cd at 2.78 Å. From it, that site's other neighbours are 3 Se at 4.13 (×2) and 4.15 Å. One Cd lies 1.21 Å along the normal from a site of Sn, with 4 Se at 2.57 (×3) and 2.78 Å. A site of Se is empty, and around it Sn–Sn is 4.36 Å, against 3.82 Å in the perfect sheet. Those two sites are 2.70 Å apart. The sheet bends by 0.3 Å across the cell.", "Bader_charges_e": ["Se -0.07", "Cd +0.78"], "one_electron_levels_in_the_gap_eV": {"HSE06": [], "r²SCAN+rVV10 with spin–orbit coupling": []}, "charge_correction_eV": 2.22, "nearest_atoms": ["Se 0.00 -0.68 1.37", "Cd 0.00 -0.75 -1.40", "Se -1.94 -2.00 1.61", "Se 1.94 -2.00 1.61", "Se 0.00 -3.29 -1.83", "Se 2.22 0.43 -1.95", "Se -2.22 0.43 -1.94", "Sn -2.18 2.66 -0.52", "Sn 2.18 2.66 -0.52", "Se 3.68 1.45 1.31", "Se -3.68 1.45 1.31", "Se -1.89 4.61 1.30", "Se 1.89 4.61 1.30", "Sn 1.89 -4.17 -0.18", "Sn -1.89 -4.17 -0.18", "Sn -3.89 -0.76 -0.21", "Sn 3.89 -0.76 -0.21", "Se 0.00 3.53 -1.76"], "next_states_found": [{"higher_by_eV": {"HSE06": 0.55}, "net_spin_μB": 0, "structure": "One Se lies 0.73 Å beyond the sheet's outer plane of atoms, bridging two atoms, with 2 Se at 2.34 and 2.37 Å and 1 Sn at 3.06 Å. One Cd lies 0.16 Å sideways from a site of Sn, with 5 Se at 2.67, 2.72, 2.74, 2.79 and 2.85 Å. A site of Se is empty, and around it Sn–Sn is 4.15 Å, against 3.82 Å in the perfect sheet. Those two sites are 2.70 Å apart. Of the host's atoms, these have drawn apart: Se–Sn from 2.70 to 3.62 Å and Se–Sn from 2.70 to 4.10 Å. The sheet bends by 0.2 Å across the cell."}]}, {"charge": 1, "method": "HSE06", "net_spin_μB": 1, "structure": "One Se lies 1.89 Å along the normal and 0.22 Å sideways from a site of Sn, with 2 Se at 2.34 and 2.73 Å and 1 Cd at 2.67 Å. From it, that site's other neighbours are 3 Se at 4.20, 4.26 and 4.46 Å. One Cd lies 0.77 Å along the normal and 0.07 Å sideways from a site of Sn, with 4 Se at 2.59 (×2), 2.61 and 2.67 Å. A site of Se is empty, and around it Sn–Sn is 4.38 Å, against 3.82 Å in the perfect sheet. Those two sites are 2.71 Å apart. The sheet bends by 0.2 Å across the cell.", "largest_moments_μB": ["Se 0.34", "Se 0.30", "Se 0.07"], "Bader_charges_e": ["Se -0.16", "Cd +0.77"], "one_electron_levels_in_the_gap_eV": {"HSE06": ["0.66: up, filled, 88% on Se, 11% on Sn"], "r²SCAN+rVV10 with spin–orbit coupling": ["0.72: filled", "0.95: empty"]}, "charge_correction_eV": 0.56, "nearest_atoms": ["Se -0.15 -0.76 1.78", "Cd 0.08 -0.69 -0.88", "Se -2.16 -1.95 1.70", "Se 2.22 0.42 -1.81", "Se 0.08 -3.18 -1.64", "Se -2.09 0.42 -1.82", "Se 2.30 -1.96 1.64", "Sn -2.11 2.65 -0.44", "Sn 2.27 2.65 -0.44", "Se -1.82 4.62 1.34", "Se 1.97 4.62 1.34", "Se 3.83 1.50 1.38", "Se -3.69 1.50 1.37", "Sn 1.99 -4.08 -0.02", "Sn -1.83 -4.12 -0.06", "Se 0.07 3.54 -1.70", "Sn 3.95 -0.78 -0.12", "Sn -3.84 -0.75 -0.15"], "next_states_found": [{"higher_by_eV": {"HSE06": 0.05}, "net_spin_μB": 1, "structure": "One Se lies 1.57 Å along the normal and 0.09 Å sideways from a site of Sn, with 2 Se at 2.36 Å and 1 Cd at 2.77 Å. From it, that site's other neighbours are 3 Se at 4.12 and 4.17 (×2) Å. One Cd lies 1.20 Å along the normal from a site of Sn, with 4 Se at 2.57 (×3) and 2.77 Å. A site of Se is empty, and around it Sn–Sn is 4.34 Å, against 3.82 Å in the perfect sheet. Those two sites are 2.71 Å apart. The sheet bends by 0.3 Å across the cell."}, {"higher_by_eV": {"HSE06": 0.26}, "net_spin_μB": 1, "structure": "One Cd lies 0.69 Å along the normal and 0.19 Å sideways from a site of Sn, with 4 Se at 2.65 (×3) and 2.73 Å. From it, that site's other neighbours are 2 Se at 3.61 Å. Of the host's atoms, these have drawn together: Se–Se from 3.82 to 2.24 Å. Of the host's atoms, these have drawn apart: Se–Sn from 2.70 to 4.24 Å (×2). The sheet bends by 0.4 Å across the cell."}]}, {"charge": 0, "method": "HSE06", "net_spin_μB": 0, "structure": "One Cd lies 0.38 Å along the normal and 0.05 Å sideways from a site of Sn, with 6 Se at 2.71 (×2), 2.73, 2.82 and 2.98 (×2) Å. Of the host's atoms, these have drawn together: Se–Se from 3.82 to 2.38 Å. Of the host's atoms, these have drawn apart: Se–Sn from 2.70 to 3.87 Å and Se–Sn from 2.70 to 3.88 Å. The sheet bends by 0.2 Å across the cell.", "Bader_charges_e": ["Cd +0.86"], "one_electron_levels_in_the_gap_eV": {"HSE06": ["0.21: filled, 91% on Se, 5% on Sn", "0.29: filled, 92% on Se"], "r²SCAN+rVV10 with spin–orbit coupling": ["0.24 (×2): filled", "0.31 (×2): filled"]}, "nearest_atoms": ["Cd 0.00 0.00 -0.54", "Se 0.62 1.72 1.81", "Se 1.81 -0.34 1.81", "Se -1.89 -1.10 1.25", "Se 0.06 -2.35 -1.89", "Se -2.01 1.22 -1.89", "Se 2.17 1.25 -1.62", "Sn -3.75 -0.01 -0.26", "Sn -1.88 -3.25 -0.26", "Sn 2.09 3.25 0.11", "Sn 3.86 0.18 0.11", "Sn -2.07 3.38 -0.43", "Sn 1.90 -3.49 -0.43"], "next_states_found": [{"higher_by_eV": {"HSE06": 0.08}, "net_spin_μB": 0, "structure": "One Cd lies 0.21 Å along the normal and 0.21 Å sideways from a site of Sn, with 5 Se at 2.67 (×2), 2.71 and 2.84 (×2) Å. From it, that site's other neighbours are 1 Se at 3.87 Å. Of the host's atoms, these have drawn together: Se–Se from 3.82 to 2.37 Å. Of the host's atoms, these have drawn apart: Se–Sn from 2.70 to 3.21 Å and Se–Sn from 2.70 to 3.66 Å. The sheet bends by 0.2 Å across the cell."}, {"higher_by_eV": {"HSE06": 0.14}, "net_spin_μB": 0, "structure": "One Se lies 0.78 Å beyond the sheet's outer plane of atoms, bridging two atoms, with 1 Se at 2.30 Å and 1 Cd at 2.63 Å. One Cd lies 0.19 Å sideways from a site of Sn, with 5 Se at 2.63, 2.67 (×2), 2.83 and 2.87 Å. From it, that site's other neighbours are 1 Se at 3.45 Å. A site of Se is empty, and around it Sn–Sn is 4.37 Å, against 3.82 Å in the perfect sheet. Those two sites are 2.71 Å apart. The sheet bends by 0.2 Å across the cell."}]}, {"charge": -1, "method": "HSE06", "net_spin_μB": 1, "structure": "One Cd lies on a site of Sn, with 6 Se at 2.75 (×4) and 2.87 (×2) Å.", "largest_moments_μB": ["Se 0.19", "Se 0.19", "Se 0.19", "Se 0.19"], "Bader_charges_e": ["Cd +0.83"], "one_electron_levels_in_the_gap_eV": {"HSE06": ["0.15: up, filled, 91% on Se, 6% on Sn", "0.26: up, filled, 91% on Se, 5% on Sn", "0.37: down, filled, 91% on Se, 5% on Sn", "0.74: down, empty, 90% on Se, 6% on Cd"], "r²SCAN+rVV10 with spin–orbit coupling": ["0.20: filled", "0.31: filled", "0.39: filled", "0.45: empty"]}, "charge_correction_eV": 0.56, "nearest_atoms": ["Cd 0.00 0.00 0.00", "Se 1.96 1.17 -1.54", "Se -1.96 -1.17 1.54", "Se 1.96 -1.17 1.54", "Se -1.96 1.17 -1.54", "Se 0.00 -2.33 -1.68", "Se 0.00 2.33 1.68", "Sn -3.79 0.00 0.00", "Sn 3.79 0.00 0.00", "Sn -1.87 -3.29 -0.10", "Sn 1.87 3.29 0.11", "Sn -1.87 3.30 0.10", "Sn 1.87 -3.29 -0.10"]}, {"charge": -2, "method": "HSE06", "net_spin_μB": 0, "structure": "One Cd lies on a site of Sn, with 6 Se at 2.82 Å.", "Bader_charges_e": ["Cd +0.88"], "one_electron_levels_in_the_gap_eV": {"HSE06": ["0.46 (×2): filled, 91% on Se, 5% on Sn"], "r²SCAN+rVV10 with spin–orbit coupling": ["0.11 (×2): filled", "0.50 (×4): filled"]}, "charge_correction_eV": 2.24, "nearest_atoms": ["Cd 0.00 0.00 0.00", "Se 2.01 1.16 -1.60", "Se 2.02 -1.16 1.60", "Se -2.01 -1.16 1.60", "Se -2.01 1.17 -1.60", "Se 0.00 -2.32 -1.60", "Se 0.00 2.33 1.60", "Sn -1.88 3.25 0.01", "Sn -3.76 0.00 0.00", "Sn 1.88 -3.25 -0.01", "Sn 3.76 0.00 0.00", "Sn 1.88 3.26 0.00", "Sn -1.88 -3.25 0.00"]}], "lowest_neutral_shapes_of_the_search": [{"method": "r²SCAN+rVV10, roughly, in the small cell", "above_the_lowest_eV": 0.0, "net_spin_μB": 0, "structure": "One Cd lies 0.15 Å along the normal and 0.19 Å sideways from a site of Sn, with 5 Se at 2.68, 2.71 (×2), 2.80 and 2.85 Å. From it, that site's other neighbours are 1 Se at 3.67 Å. Of the host's atoms, these have drawn together: Se–Se from 3.82 to 2.41 Å. Of the host's atoms, these have drawn apart: Se–Sn from 2.71 to 3.69 Å."}, {"method": "r²SCAN+rVV10, roughly, in the small cell", "above_the_lowest_eV": 0.03, "net_spin_μB": 0, "structure": "One Cd lies 0.40 Å along the normal and 0.08 Å sideways from a site of Sn, with 6 Se at 2.71 (×3), 2.79, 2.94 and 3.02 Å. Of the host's atoms, these have drawn together: Se–Se from 3.82 to 2.39 Å. Of the host's atoms, these have drawn apart: Se–Sn from 2.71 to 3.79 Å and Se–Sn from 2.71 to 3.83 Å."}, {"method": "r²SCAN+rVV10, roughly, in the small cell", "above_the_lowest_eV": 0.13, "net_spin_μB": 2, "structure": "One Cd lies on a site of Sn, with 6 Se at 2.74 (×2) and 2.77 (×4) Å."}, {"method": "r²SCAN+rVV10, roughly, in the small cell", "above_the_lowest_eV": 0.24, "net_spin_μB": 0, "structure": "One Se lies 0.79 Å beyond the sheet's outer plane of atoms, bridging two atoms, with 1 Se at 2.32 Å and 1 Cd at 2.64 Å. One Cd lies 0.18 Å sideways from a site of Sn, with 5 Se at 2.64, 2.66, 2.70, 2.78 and 2.86 Å. From it, that site's other neighbours are 1 Se at 3.40 Å. A site of Se is empty, and around it Sn–Sn is 4.29 Å, against 3.82 Å in the perfect sheet. Those two sites are 2.71 Å apart."}], "run_times": ["r²SCAN+rVV10 single point in our DFT code (36 atoms): 18 s on 4 vCPUs (AMD EPYC).", "r²SCAN+rVV10 rough relaxations of the search, up to eight in turn, in our DFT code, 17 runs (36 atoms): 112 to 899 s each on 4 vCPUs (AMD EPYC, Intel Xeon).", "relaxations with a learned potential, and not DFT (36 atoms): 6 s on one shared H100.", "relaxations with the learned potential PET-MAD, and not DFT (36 atoms): 72 s on 16 vCPUs (AMD EPYC).", "r²SCAN+rVV10 single point in our DFT code, 7 runs (108 atoms): 45 to 196 s each on 16 vCPUs (AMD EPYC, Intel Xeon).", "r²SCAN+rVV10 relaxation in our DFT code, 13 runs (108 atoms): 117 to 735 s each on 16 vCPUs (AMD EPYC, Intel Xeon).", "HSE06 single point in our DFT code (108 atoms): 14 s on one H200.", "HSE06 relaxation in our DFT code, 19 runs (108 atoms): 13 to 46 s each on one H100.", "HSE06 search for a lower electronic state in our DFT code, 7 runs (108 atoms): 36 to 47 s each on one H100.", "r²SCAN+rVV10 search for a lower electronic state in our DFT code, 6 runs (108 atoms): 186 to 852 s each on 16 vCPUs (AMD EPYC, Intel Xeon).", "screened hybrid single point in our DFT code (108 atoms): 36 s on one H200.", "screened hybrid single point with a search for a lower electronic state in our DFT code, 5 runs (108 atoms): 49 to 132 s each on one H100.", "rev-vdW-DF2 single point in our DFT code (108 atoms): 47 s on 16 vCPUs (AMD EPYC).", "rev-vdW-DF2 relaxation with a search for a lower electronic state in our DFT code, 5 runs (108 atoms): 75 to 459 s each on 16 vCPUs (AMD EPYC, Intel Xeon).", "r²SCAN+rVV10 spin–orbit single point in our DFT code (108 atoms): 14 s on one H200.", "r²SCAN+rVV10 spin–orbit single point with a search for a lower electronic state in our DFT code, 5 runs (108 atoms): 14 to 40 s each on one H100."]}